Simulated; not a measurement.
{"formula": "C18H16Br2N4", "space_group": "P2_1/c", "property": "band gap", "method": {"name": "HSE06, without phonons or spin–orbit coupling, but for the values that name the coupling", "program": "dft", "known_error": ""}, "notes": ["Coordinates of k are in the reciprocal axes of the conventional cell."], "structure": {"cell": {"a": 6.851, "b": 3.9, "c": 31.232, "beta": 99.48}, "sites": [["C", "4e", 0.0315, 0.0416, 0.3028], ["C", "4e", 0.0607, 0.2561, 0.8892], ["C", "4e", 0.1065, 0.5627, 0.1307], ["C", "4e", 0.1185, 0.4609, 0.174], ["C", "4e", 0.1946, 0.2772, 0.8235], ["C", "4e", 0.2126, 0.1769, 0.8667], ["C", "4e", 0.2451, 0.7368, 0.9839], ["C", "4e", 0.2658, 0.4783, 0.1073], ["C", "4e", 0.4152, 0.5523, 0.0101], ["H", "4e", 0.0228, -0.0373, 0.2694], ["H", "4e", 0.0682, 0.176, 0.9226], ["H", "4e", 0.1162, 0.5678, 0.9768], ["H", "4e", 0.2003, 0.549, 0.5025], ["H", "4e", 0.2461, 0.1827, 0.6897], ["H", "4e", 0.2856, 0.6783, 0.4535], ["H", "4e", 0.3408, 0.4645, 0.3825], ["H", "4e", 0.3915, 0.1683, 0.6243], ["N", "4e", 0.2603, 0.573, 0.0676], ["N", "4e", 0.4242, 0.0286, 0.5508], ["Br", "4e", 0.3951, 0.1524, 0.7911]], "relaxed_in": "r²SCAN+rVV10", "starting_structure": "a measured one from the Crystallography Open Database"}, "values": {"band_gap_eV": 2.53, "gap_type": "indirect", "valence_top_at": "Γ", "conduction_bottom_at": "zone-boundary point k = (0.5, 0.5, 0)", "least_direct_gap_eV": 2.81, "least_direct_gap_at": "zone-boundary point k = (0.5, 0, 0)", "band_gap_with_spin_orbit_eV": 2.53}, "ground_state": {"method": "r²SCAN+rVV10", "program": "dft", "energy_above_hull_meV_per_atom": 326, "band_gap_eV": 1.89, "magnetic_order": "none"}, "notes_on_the_results": {"notes": ["Spin–orbit coupling doesn't change the gap in r²SCAN on this structure, and so is taken not to change HSE06's.", "The remaining notes are on the crystal's structure and ground state.", "Its volume ends 7% smaller than in the measured structure from which it began. The calculation leaves out thermal and zero-point expansion."]}, "run_times": {"this_property": ["HSE06 single point with band energies (80 atoms, 15 k-points, bands at 8 k-points): 49 s on 32 vCPUs (AMD EPYC).", "r²SCAN single point, 2 runs (80 atoms): 8 s (18 k-points) and 12 s (48 k-points) on 16 vCPUs (AMD EPYC).", "r²SCAN single point with band energies, 2 runs (80 atoms, 18 k-points): 16 s (bands at 17 k-points) and 18 s (bands at 38 k-points) on 16 vCPUs (AMD EPYC).", "r²SCAN+SOC single point with band energies (80 atoms, 18 k-points, with a search for the band edges over many further k-points): 29 s on 16 vCPUs (AMD EPYC).", "Together these used 48 vCPU-minutes.", "Of these, the runs added for a study of the band edges with spin–orbit coupling (methods run: r²SCAN, r²SCAN+SOC) used 22 vCPU-minutes.", "A calculation may also rest on runs that weren't added for it."]}}